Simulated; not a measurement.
{"formula": "Ti2O3", "space_group": "R-3c", "property": "the elastic constants, and the bulk, shear and Young's moduli, in a hybrid", "method": {"name": "small strains in a hybrid, starting from the crystal as relaxed in r²SCAN0", "program": "dft", "run_in": "r²SCAN0", "in_general": "The crystal is strained slightly along each independent direction, in the hybrid that relaxed it and its own magnetic order. Each cell's atoms are relaxed on a coarse k-mesh, and r²SCAN's change of stress on a fine one corrects for that, except in a magnetic or correlated insulator, or where a strain nearly closes r²SCAN's gap. The moduli are Hill's means at 0 K. The DFT code relaxes the crystal and each strained cell's atoms, and gives the stresses. Our own scripts combine them and fit the constants."}, "caution": "Some of these results are doubtful; see the notes after them.", "structure": {"cell": {"a": 5.189, "c": 13.62}, "sites": [["Ti", "12c", 0, 0, 0.1486], ["O", "18e", 0.3056, 0, 0.25]], "relaxed_in": "r²SCAN0", "starting_structure": "a measured one from the Crystallography Open Database"}, "values": {"bulk_modulus_in_GPa": null, "shear_modulus_in_GPa": null, "Young's_modulus_in_GPa": null}, "notes_on_the_results": {"notes": ["There are no reliable elastic constants in r²SCAN0. A strained cell lies 0.2 meV per atom higher than it would if its stress were linear in the strain, so the stresses give no reliable elastic constants. That can happen where a strain lets an open shell's orbitals or spins settle into another state, or where the crystal is near an instability.", "A linear fit to the stresses all the same gives, in GPa, C₁₁ = 300, C₁₂ = 205, C₁₃ = 141, C₃₃ = 251, C₄₄ = 47.5, C₁₄ = 31.4 (atoms relaxed under strains of about 1%, x along a and y in the plane of a and b, averaged over magnetic domains). By those the crystal would be mechanically unstable. These numbers may be far off, and don't count as results."]}, "run_times": {"this_calculation": ["r²SCAN0 relaxation in a fixed cell for the elastic constants, 9 runs (20 atoms, 75 k-points, spin-polarised): from 23 min (2 steps) to 5.3 h (11 steps) on 16 vCPUs, summing to 17 h."]}}